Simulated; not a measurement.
{"formula": "C4H14F6N2O6P2U2", "space_group": "P2_1/c", "property": "refractive index and optical absorption", "method": {"name": "r²SCAN+rVV10 by independent particles, moved to HSE06's gap, without excitons, local fields, phonons or spin–orbit coupling", "program": "dft", "known_error": "We have no test on magnets, and in our tests on 54 other crystals with direct gaps over 1.2 eV, it missed the refractive index measured below the gap by 3% on average."}, "notes": ["Spin–orbit coupling, which is left out, splits a partly filled f shell, and may change the gap and this spectrum markedly.", "The onsets share the error of HSE06's gap. We have no test on such magnets, and in our tests on four magnetic dioxides of actinides HSE06 missed the measured gap by 0.3 eV on average.", "The remaining notes are on the crystal's structure and ground state.", "A partly filled 5f shell has several states in r²SCAN, and a calculation can end in one that is up to 0.1 eV per atom above the lowest, with another gap and another ranking of the magnetic orders.", "The ground state's moments on uranium are the spins alone, without the orbital moments that spin–orbit coupling brings. The real moments on uranium, and their order, may be quite different, or they may vanish.", "r²SCAN puts the filled 5f levels of uranium too high and the empty ones too low, so the real gap may be much wider than r²SCAN's.", "With spin–orbit coupling a gap in r²SCAN+rVV10 is usually too narrow, so it needn't be nearer the real one than the gap without.", "r²SCAN+rVV10 can choose the wrong magnetic order, or give one to a crystal that really has none."], "caution": "Some of these results are doubtful; see the notes after them.", "structure": {"cell": {"a": 7.277, "b": 10.672, "c": 9.162, "beta": 103.76}, "sites": [["N", "4e", 0.0465, 0.1277, 0.0408], ["H", "4e", 0.0211, 0.5928, 0.6907], ["H", "4e", 0.0209, 0.6389, 0.3721], ["H", "4e", 0.1138, 0.2098, 0.0236], ["H", "4e", 0.1987, 0.6726, 0.6263], ["H", "4e", 0.2643, 0.02, -0.0078], ["H", "4e", 0.2882, 0.0514, 0.1871], ["H", "4e", 0.541, 0.1825, 1.0284], ["U", "4e", 0.2738, 0.0026, 0.5897], ["C", "4e", 0.0955, 0.597, 0.6009], ["C", "4e", 0.1901, 0.0258, 0.0824], ["P", "4e", 0.427, 0.2384, 0.8996], ["O", "4e", 0.2701, 0.1893, 0.4502], ["O", "4e", 0.3421, 0.1318, 0.7936], ["O", "4e", 0.4491, 0.6766, 0.1694], ["F", "4e", 0.0325, 0.6035, 0.9353], ["F", "4e", 0.1396, 0.5952, 0.2457], ["F", "4e", 0.403, 0.5619, 0.8898]], "relaxed_in": "r²SCAN+rVV10", "starting_structure": "a measured one from the Crystallography Open Database"}, "values": {"refractive_index_at_long_wavelengths": 1.62, "electronic_permittivity": 2.61, "refractive_index_at_589_nm": 1.63, "refractive_index_at_589_nm_by_polarisation": {"at 44° from c": 1.6, "along b": 1.64, "at 30° from a": 1.64}, "birefringence_at_long_wavelengths": 0.038, "birefringence_at_589_nm": 0.04, "abbe_number": 60, "onset_of_direct_absorption_at_1_per_μm_eV": 3.49, "onset_above_band_gap_eV": 0.12, "onset_of_direct_absorption_at_10_per_μm_eV": 6.85, "direct_absorption_at_589_nm_per_μm": 0, "efficiency_of_an_ideal_solar_cell_0.5_μm_thick_by_direct_absorption_percent": 1.0}, "ground_state": {"method": "r²SCAN+rVV10", "program": "dft", "energy_above_hull_meV_per_atom": 68, "magnetic_order": "ferromagnetic", "kind_of_order_is_decided_in_this_method": false}, "notes_on_the_results": {"notes": ["Every transition is moved up by 2.43 eV, which makes the least direct gap 3.37 eV, as in HSE06. That is also its band gap.", "The transition across r²SCAN+rVV10's least direct gap, at Γ, is forbidden or nearly so: its Kane energy 2|p|²/m is under 0.01 eV. No transition at that point up to 3.0 eV higher has a mean Kane energy of 1 eV.", "Some polarisation reaches 1 per μm at 3.40 eV, and each has done so by 3.77 eV. But they don't all reach it at once until 6.53 eV.", "Up to 10 eV, the mean ε₂, smoothed by 0.1 eV, has peaks of 0.65 at 6.9 eV, 0.94 at 7.7 eV and 0.88 at 9.1 eV.", "The shift exceeds the gap that it corrects, so the strength of the absorption near the edge is uncertain. Where that absorption is strong, the index is uncertain too, even at long wavelengths. In a magnet one shift for all transitions is crude, and those within an ion's own shell, which colour many such crystals, are missing. With uranium, spin–orbit coupling could lower the edge by anything from almost nothing to about 1.2 eV, and no value from this spectrum is corrected for that. If p, d or f levels of uranium form a band edge, spin–orbit coupling mixes them, which can brighten a weak or forbidden transition, though not one that parity forbids, and can shrink the spread between polarisations. r²SCAN+rVV10 misplaces the f levels of uranium, so the transitions from or to them are unreliable.", "The remaining notes are on the crystal's structure and ground state.", "The magnetic order is undecided, since the lowest states are too close to rank with confidence.", "The gap depends on the order: in r²SCAN+rVV10 and on the same k-points, another state, with opposed spins and no net moment, has a gap that is 0.07 eV wider.", "The ground state's band edges weren't searched for again with spin–orbit coupling, so its gap with that may be too wide."]}, "run_times": {"this_property": ["HSE06 single point with band energies, 2 runs (72 atoms, 12 k-points, bands at 8 k-points, spin-polarised): 16 to 17 min each on 32 vCPUs (AMD EPYC).", "PBEsol+U single point, 2 runs (72 atoms, 4 k-points, spin-polarised): 53 s to 2.0 min each on 4 vCPUs (AMD EPYC).", "PBEsol+U search for the lowest filling of the orbitals (72 atoms, 4 k-points, spin-polarised, light settings): 6.0 min on 4 vCPUs (Intel Xeon).", "r²SCAN+rVV10 single point with independent-particle optics, 2 runs (72 atoms, 64 k-points, spin-polarised): 6.1 min (1 k-point for the optics, 134 empty bands) and 44 min (218 empty bands, k·p interpolation between the k-points) on 16 vCPUs.", "Together these used 32 vCPU-hours."]}}